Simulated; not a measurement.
{"formula": "YNiSb", "space_group": "F-43m", "property": "the gap, split-off energies, and Rashba and valley splittings of an insulator", "method": {"name": "a study of the band edges with spin–orbit coupling, starting from the crystal as relaxed in r²SCAN", "program": "dft", "settings": {"functional": "r2SCAN"}, "run_in": "r²SCAN with spin–orbit coupling", "as_run": ["The DFT code calculated the crystal again in r²SCAN with spin–orbit coupling, self-consistently and with no atom moved."], "in_general": "The DFT code finds the band edges self-consistently with spin–orbit coupling, on the ground state's structure. A Rashba or other linear coefficient is half the slope at which the spins' branches part, from where time reversal joins them. In r²SCAN, split-off energies lie typically 5% under the measurements in Carrier and Wei (arXiv:cond-mat/0403409). One giant Rashba splitting matches Sakano's photoemission (arXiv:1205.3005). The gaps are too narrow. The DFT code gives the levels and spins. Our own scripts take their differences and slopes, and take the crystal field out of a split-off energy by Hopfield's model."}, "notes": ["The DFT code calculated the crystal again in r²SCAN with spin–orbit coupling, self-consistently and with no atom moved."], "values": {"band_gap_with_spin–orbit_coupling_in_r²SCAN_in_eV": 0.36, "split-off_energy_of_the_valence_edge_in_r²SCAN_in_eV": 0.131, "spin_splitting_at_the_valence_edge_in_r²SCAN_in_meV": 0, "linear_coefficient_of_the_valence_edge's_spin_splitting_in_r²SCAN_in_eV_Å": null, "share_of_Rashba's_pattern_in_the_valence_edge's_spins_in_r²SCAN_in_%": null, "share_of_the_valence_edge's_spins_on_one_axis_in_r²SCAN_in_%": null, "overall_share_of_the_valence_edge's_spins_on_one_axis_in_r²SCAN_in_%": null, "split-off_energy_of_the_conduction_edge_in_r²SCAN_in_eV": null, "spin_splitting_at_the_conduction_edge_in_r²SCAN_in_meV": 3, "linear_coefficient_of_the_conduction_edge's_spin_splitting_in_r²SCAN_in_eV_Å": 0.15, "share_of_Rashba's_pattern_in_the_conduction_edge's_spins_in_r²SCAN_in_%": 0, "share_of_the_conduction_edge's_spins_on_one_axis_in_r²SCAN_in_%": 50, "overall_share_of_the_conduction_edge's_spins_on_one_axis_in_r²SCAN_in_%": 33, "valley_splitting_of_the_valence_edge_in_r²SCAN_in_meV": 0}, "structure": {"cell": {"a": 6.33}, "sites": [["Y", "4a", 0, 0, 0], ["Ni", "4c", 0.25, 0.25, 0.25], ["Sb", "4b", 0.5, 0.5, 0.5]], "relaxed_in": "r²SCAN", "starting_structure": "a measured one from the Crystallography Open Database"}, "notes_on_the_results": {"notes": ["Band gap with the coupling: 0.36 eV, indirect, from Γ to a point near k = (1, 0.01, 0), against 0.40 eV without it. Here k is in the reciprocal axes of the conventional cell.", "Without the coupling, the valence edge at Γ is a threefold level. With it, the edge there is fourfold, counting spins, and a twofold level lies 131 meV lower, which is the split-off energy.", "Without the coupling, the conduction edge isn't a threefold level that lies clear of the other bands, so it gets no split-off energy.", "Spins at the valence edge: the band's two branches lie within 1 meV of each other. At Γ the level is fourfold, or nearly, so no one linear coefficient describes it.", "Spins at the conduction edge: the band's two branches lie 3.1 meV apart. The edge lies 0.010 Å⁻¹ from X, where time reversal makes them meet, and under 1 meV lower than the band there. Near X they part by 2αk, with a linear coefficient α of 0.15 eV Å across [1 0 0] and next to nothing along it. The spins turn the opposite way to k as k goes round the point, in Dresselhaus's pattern. Their component along any one axis makes up at most 50% of their squared length, with each direction of k weighted by its splitting squared. By the same measure, Rashba's pattern makes up 0%. The points that are equivalent to it, or nearly, have other axes, and over them all the share is 33%."]}, "run_times": {"this_calculation": ["r²SCAN+SOC single point with band energies (3 atoms, 6×6×6 k-mesh, with a search for the band edges over many further k-points): 17 s on 4 vCPUs (AMD EPYC)."]}}